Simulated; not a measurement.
{"formula": "Am(OH)2Cl", "space_group": "P2_1/m", "property": "band gap", "method": {"name": "HSE06, without phonons or spin–orbit coupling", "program": "our DFT code", "known_error": "We have no test on such magnets, and in our tests on four magnetic dioxides of actinides HSE06 missed the measured gap by 0.3 eV on average."}, "notes": ["Whether the gap is direct is judged in the zone of the magnetic cell, which is twice as large as the crystal's primitive cell and folds its bands.", "With americium this gap may depend on the code: in our one test, of its diiodide, VASP's was 0.4 eV narrower than our DFT code's.", "Spin–orbit coupling, which is left out, splits a partly filled f shell, and may change this gap markedly.", "The remaining notes are on the crystal's structure and ground state.", "Nearly all the compounds of Am from which the hull is built are copies of like elements' compounds, so a missing competing phase is likelier than usual.", "A partly filled 5f shell has several states in r²SCAN, and a calculation can end in one that is up to 0.1 eV per atom above the lowest, with another gap and another ranking of the magnetic orders. In our tests against measurement, r²SCAN bound trivalent americium too weakly, by about 0.8 eV for each Am atom, and tetravalent by 0.4. So it can make americium divalent where it really isn't.", "The ground state's moments on americium are the spins alone, without the orbital moments that spin–orbit coupling brings. In trivalent americium, the usual kind, the orbital moment cancels the spin, so americium may really have no moment.", "r²SCAN puts the filled 5f levels of americium too high and the empty ones too low, so the real gap may be much wider than r²SCAN's, as it was by 1.5 to 2 eV in our tests of three dioxides.", "r²SCAN can choose the wrong magnetic order, or give one to a crystal that really has none."], "values": {"band_gap_eV": 3.37, "gap_type": "indirect, but nearly direct", "least_direct_gap_eV": 3.4, "band_gap_with_spin_orbit_eV": null}, "structure": {"cell": {"a": 6.155, "b": 3.88, "c": 6.866, "beta": 113.68}, "sites": [["Am", "2e", 0.1845, 0.25, 0.3651], ["O", "2e", 0.082, 0.25, 0.6692], ["O", "2e", 0.6055, 0.25, 0.4263], ["H", "2e", 0.2099, 0.25, 0.8091], ["H", "2e", 0.6121, 0.25, 0.2881], ["Cl", "2e", 0.7417, 0.25, 0.9384]], "relaxed_in": "r²SCAN", "starting_structure": "a guess, made by putting other elements into another crystal's structure, with its cell estimated from like compounds, by learned potentials and a fit to DFT's volumes"}, "ground_state": {"method": "r²SCAN", "program": "our DFT code", "energy_above_hull_meV_per_atom": 0, "band_gap_eV": 0.66, "band_gap_with_spin_orbit_eV": 0.52, "magnetic_order": "antiferromagnetic"}, "notes_on_the_results": {"notes": ["HSE06 with spin–orbit coupling isn't set up here for magnets. The change that the coupling makes in r²SCAN would leave a gap of 3.23 eV, but what it does to this partly filled shell there needn't hold in HSE06."]}, "run_times": {"this_property": ["Our DFT code, HSE06 single point with band energies, 2 runs (24 atoms, 30 k-points, bands at 10 k-points, spin-polarised): 8.6 to 8.8 min each on 16 vCPUs (Intel Xeon).", "Our DFT code, PBEsol+U single point, 2 runs (24 atoms, 8 k-points, spin-polarised): 5 to 6 s each on 4 vCPUs (AMD EPYC).", "Our DFT code, PBEsol+U search for the lowest filling of the orbitals (24 atoms, 8 k-points, spin-polarised, light settings): 20 s on 4 vCPUs (AMD EPYC).", "Together these used 4.7 vCPU-hours."]}}